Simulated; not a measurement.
{"series": "Permittivity and gap: Ruddlesden–Popper Sr₄Ti₃O₁₀ with 2 M for Ti in 2 formula units, in the lowest arrangement found, stress-free", "what_changes": "M", "about": "These values are gathered from the members' own records, and the series may have further members that aren't given here. A pair of members is compared in the methods that have both. The methods disagree on it if two put it in opposite orders, each by more than any stated margin, and it's otherwise too close to tell if one is within that margin. Signs are counted likewise. A percentage is null where the mean size is within the margin. Agreement between methods doesn't show that they're right.", "quantities": [{"quantity": "1000 over the mean static permittivity", "methods_and_checks": ["DFT in VASP at 0 K, in small ordered cells, from structures that the learned potential PET-MAD proposed. Each functional has its own relaxations. A ferroelectric cell's permittivity is that of one frozen domain. So a dopant or strain that makes it more polar can lower it here, and yet raise it at room temperature, by bringing the Curie point nearer. No such permittivity has a check against measurements. Of the checks against measurements that bear on such cells, r²SCAN+rVV10 passed 2 and missed 3, as the members' records say. It missed the check of changes with doping and alloying. A doped cell is one arrangement in one shape of cell, either of which can decide the sign of a change."], "members": [{"member": "Hf", "note": "As the cell repeats, its added Hf atoms form endless sheets of sites under 4 Å apart. Its own record lists a doubt.", "r²SCAN+rVV10": 2.5, "PBEsol": 14.0, "LDA": 9.2}, {"member": "Sn", "note": "As the cell repeats, its added Sn atoms form endless sheets of sites under 4 Å apart. Its own record lists a doubt.", "r²SCAN+rVV10": 9.3, "PBEsol": 10.8, "LDA": 14.0}, {"member": "Zr", "note": "As the cell repeats, its added Zr atoms form endless sheets of sites under 4 Å apart. Its own record lists a doubt.", "r²SCAN+rVV10": 7.2, "PBEsol": 16.0, "LDA": 10.6}], "agreement": {"margin": 0.3, "all methods": {"on_each_member's_sign": {"agree": 3, "disagree": 0}, "on_each_pair's_order": {"agree": 1, "disagree": 2}}, "PBEsol against r²SCAN+rVV10": {"on_each_member's_sign": {"agree": 3, "disagree": 0}, "on_each_pair's_order": {"agree": 1, "disagree": 2}, "mean_difference": 7.27, "mean_absolute_difference_as_percent_of_the_mean_size": 114.7, "mean_absolute_difference_in_changes_between_members_as_percent_of_their_mean_size": 147.1}, "LDA against r²SCAN+rVV10": {"on_each_member's_sign": {"agree": 3, "disagree": 0}, "on_each_pair's_order": {"agree": 3, "disagree": 0}, "mean_difference": 4.93, "mean_absolute_difference_as_percent_of_the_mean_size": 77.9, "mean_absolute_difference_in_changes_between_members_as_percent_of_their_mean_size": 48.5}}}, {"quantity": "the permittivity between fields of ±1 MV/cm along the most polarisable axis", "methods_and_checks": ["DFT in VASP at 0 K, in small ordered cells, from structures that the learned potential PET-MAD proposed. Each functional has its own relaxations. Of the checks against measurements that bear on such cells, r²SCAN+rVV10 passed none and missed 1, as the members' records say. A doped cell is one arrangement in one shape of cell, either of which can decide the sign of a change."], "members": [{"member": "Hf", "note": "As the cell repeats, its added Hf atoms form endless sheets of sites under 4 Å apart. The field switches it in PBEsol. Its own record lists a doubt.", "r²SCAN+rVV10": 137.0, "PBEsol": 157.0, "LDA": 125.0}, {"member": "Sn", "note": "As the cell repeats, its added Sn atoms form endless sheets of sites under 4 Å apart. Its own record lists a doubt.", "r²SCAN+rVV10": 102.0, "PBEsol": 117.0, "LDA": 85.8}, {"member": "Zr", "note": "As the cell repeats, its added Zr atoms form endless sheets of sites under 4 Å apart. The field switches it in PBEsol. Its own record lists a doubt.", "r²SCAN+rVV10": 149.0, "PBEsol": 167.0, "LDA": 132.0}], "agreement": {"margin": 4.0, "all methods": {"on_each_member's_sign": {"agree": 3, "disagree": 0}, "on_each_pair's_order": {"agree": 3, "disagree": 0}}, "PBEsol against r²SCAN+rVV10": {"on_each_member's_sign": {"agree": 3, "disagree": 0}, "on_each_pair's_order": {"agree": 3, "disagree": 0}, "mean_difference": 17.7, "mean_absolute_difference_as_percent_of_the_mean_size": 13.7, "mean_absolute_difference_in_changes_between_members_as_percent_of_their_mean_size": 10.6}, "LDA against r²SCAN+rVV10": {"on_each_member's_sign": {"agree": 3, "disagree": 0}, "on_each_pair's_order": {"agree": 3, "disagree": 0}, "mean_difference": -15.1, "mean_absolute_difference_as_percent_of_the_mean_size": 11.6, "mean_absolute_difference_in_changes_between_members_as_percent_of_their_mean_size": 10.6}}}, {"quantity": "the gap, in eV", "methods_and_checks": ["DFT in VASP at 0 K, in small ordered cells, from structures that the learned potential PET-MAD proposed. Each functional has its own relaxations, but for the hybrids and any G₀W₀, which are on the r²SCAN+rVV10 structures. Of the checks against measurements that bear on such cells, HSE06 passed 1 and missed none, as the members' records say. A doped cell is one arrangement in one shape of cell, either of which can decide the sign of a change."], "members": [{"member": "Hf", "note": "As the cell repeats, its added Hf atoms form endless sheets of sites under 4 Å apart. Its own record lists a doubt.", "r²SCAN+rVV10": 2.31, "PBEsol": 2.05, "LDA": 1.82, "HSE06": 3.47, "dielectric-dependent hybrid": 3.68}, {"member": "Sn", "note": "As the cell repeats, its added Sn atoms form endless sheets of sites under 4 Å apart. Its own record lists a doubt.", "r²SCAN+rVV10": 2.38, "PBEsol": 2.03, "LDA": 1.98, "HSE06": 3.53, "dielectric-dependent hybrid": 3.77}, {"member": "Zr", "note": "As the cell repeats, its added Zr atoms form endless sheets of sites under 4 Å apart. Its own record lists a doubt.", "r²SCAN+rVV10": 2.4, "PBEsol": 2.14, "LDA": 1.89, "HSE06": 3.55, "dielectric-dependent hybrid": 3.76}], "agreement": {"margin": 0.02, "all methods": {"on_each_member's_sign": {"agree": 3, "disagree": 0}, "on_each_pair's_order": {"agree": 1, "disagree": 1, "too_close_to_tell": 1}}, "PBEsol against r²SCAN+rVV10": {"on_each_member's_sign": {"agree": 3, "disagree": 0}, "on_each_pair's_order": {"agree": 1, "disagree": 0, "too_close_to_tell": 2}, "mean_difference": -0.29, "mean_absolute_difference_as_percent_of_the_mean_size": 12.3, "mean_absolute_difference_in_changes_between_members_as_percent_of_their_mean_size": 100.0}, "LDA against r²SCAN+rVV10": {"on_each_member's_sign": {"agree": 3, "disagree": 0}, "on_each_pair's_order": {"agree": 2, "disagree": 0, "too_close_to_tell": 1}, "mean_difference": -0.467, "mean_absolute_difference_as_percent_of_the_mean_size": 19.7, "mean_absolute_difference_in_changes_between_members_as_percent_of_their_mean_size": 122.2}, "HSE06 against r²SCAN+rVV10": {"on_each_member's_sign": {"agree": 3, "disagree": 0}, "on_each_pair's_order": {"agree": 2, "disagree": 0, "too_close_to_tell": 1}, "mean_difference": 1.15, "mean_absolute_difference_as_percent_of_the_mean_size": 48.8, "mean_absolute_difference_in_changes_between_members_as_percent_of_their_mean_size": 11.1}, "dielectric-dependent hybrid against r²SCAN+rVV10": {"on_each_member's_sign": {"agree": 3, "disagree": 0}, "on_each_pair's_order": {"agree": 2, "disagree": 0, "too_close_to_tell": 1}, "mean_difference": 1.37, "mean_absolute_difference_as_percent_of_the_mean_size": 58.1, "mean_absolute_difference_in_changes_between_members_as_percent_of_their_mean_size": 33.3}}}]}